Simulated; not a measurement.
{"formula": "CaLuCuSe2S", "space_group": "Cmcm", "property": "relaxed structure and formation energy", "method": {"name": "r²SCAN", "program": "dft", "known_error": "On compounds other than oxides and halides in our tests, it missed measured formation enthalpies by 0.06 eV per atom and volumes by 1.6% on average. Its competing phases and elements may have used any of our builds. Put on one zero, their energies agreed within 0.13 meV per atom in nine of ten, but about one magnetic run in fifty ended in another state."}, "notes": ["A learned potential took the relaxation's first steps, and DFT finished it. No distortion of lower symmetry was looked for, except any that an order of spins or orbitals brings, so the crystal may be unstable against one.", "The hull is built from a list of measured and predicted phases of these elements, in the same method. Most of those were relaxed by a learned potential and then loosely by DFT, which in a few left the potential's cell as it was.", "In our tests the cohesive energies of 22 transition metals missed by 0.4 eV per atom on average, and a compound carries its elements' errors in proportion.", "Our list of phases has no other structure of this formula, so none was compared.", "r²SCAN puts Cu's and Ag's filled d levels too high, so such a compound's gap is typically 0.6 to 1.1 eV too narrow, and can close."], "structure": {"cell": {"a": 3.917, "b": 12.984, "c": 10.095}, "sites": [["Ca", "4c", 0, 0.2581, 0.25], ["Lu", "4a", 0, 0, 0], ["Cu", "4c", 0, 0.5212, 0.25], ["Se", "8f", 0, 0.3564, 0.567], ["S", "4c", 0, 0.9208, 0.25]], "relaxed_in": "r²SCAN", "before_relaxation": {"source": "a calculated one from the Open Quantum Materials Database", "space_group": "Cmcm", "cell": {"a": 3.909, "b": 13.076, "c": 10.063}, "sites": [["Ca", "4c", 0, 0.2594, 0.25], ["Lu", "4a", 0, 0, 0], ["Cu", "4c", 0, 0.5231, 0.25], ["Se", "8f", 0, 0.3547, 0.5655], ["S", "4c", 0, 0.921, 0.25]]}}, "values": {"formation_energy_eV_per_atom": -1.752, "energy_above_hull_meV_per_atom": 1, "cohesive_energy_eV_per_atom": 4.81, "band_gap_eV": 1.38, "gap_is_direct": false, "least_direct_gap_eV": 1.69, "density_g_per_cm3": 6.06, "volume_Å3_per_atom": 21.39, "magnetic_order": "none", "dimensions_of_bonding": 3, "is_polar": false, "nearest_neighbours_Å": {"Cu–S": 2.35, "Cu–Se": 2.44, "Lu–S": 2.73, "Ca–S": 2.88}, "neighbours": {"Ca": "2 S at 2.88 Å, 6 Se (4 at 3.07 and 2 at 3.45 Å) and 1 Cu at 3.42 Å", "Lu": "2 S at 2.73 Å, 4 Se at 2.79 Å and 4 Cu at 3.21 Å [LuS₂Se₄ octahedron]", "Cu": "2 S at 2.35 Å, 2 Se at 2.44 Å and 4 Lu at 3.21 Å [CuS₂Se₂ tetrahedron, angles 99 to 113°]", "Se": "1 Cu at 2.44 Å, 2 Lu at 2.79 Å and 3 Ca (2 at 3.07 and 1 at 3.45 Å)", "S": "2 Cu at 2.35 Å (113° apart), 2 Lu at 2.73 Å and 2 Ca at 2.88 Å"}, "shortest_distances_of_other_pairs_Å": {"Ca–Ca": 3.92, "Lu–Lu": 3.92, "Cu–Cu": 3.92}, "lowest_mixture_of_other_formulas": [{"formula": "CaSe", "space_group": "Fm-3m", "share_of_atoms": 0.278, "formation_energy_eV_per_atom": -2.324, "structure_is_from": "the Materials Project"}, {"formula": "Lu2S3", "space_group": "Fddd", "share_of_atoms": 0.278, "formation_energy_eV_per_atom": -2.325, "structure_is_by_analogy": true}, {"formula": "Cu3Se2", "space_group": "P-42_1m", "share_of_atoms": 0.208, "formation_energy_eV_per_atom": -0.191, "structure_is_from": "the Materials Project"}, {"formula": "CaLu2Se4", "space_group": "C2/m", "share_of_atoms": 0.194, "formation_energy_eV_per_atom": -2.169, "structure_is_from": "our own calculations"}, {"formula": "Cu", "share_of_atoms": 0.042}], "energy_above_that_mixture_meV_per_atom": 1}, "notes_on_the_results": {"notes": ["Through its 6 Se and 2 S, Ca shares faces with 2 Ca, edges with 4 Ca, 6 Lu and 3 Cu, and corners with 4 Lu and 4 Cu. Through its 4 Se and 2 S, Lu shares edges with 6 Ca, 2 Lu and 4 Cu, and corners with 4 Ca and 2 Lu (Lu–S–Lu 136°). Through its 2 Se and 2 S, Cu shares edges with 3 Ca and 4 Lu, and corners with 4 Ca and 2 Cu (Cu–S–Cu 113°).", "The formation energy is relative to fcc Ca, hcp Lu (ferromagnetic in r²SCAN, unlike the real metal; the moments lower that metal by about 25 meV per Lu atom), fcc Cu, trigonal Se and orthorhombic S₈.", "No moments survive from a start with parallel spins.", "The band gap is indirect, from Γ to the zone-boundary point k = (0, 1, 0). The least direct gap lies at the zone-boundary point k = (0, 1, 0). Here k is in the reciprocal axes of the conventional cell."]}, "run_times": {"relaxation_and_ground_state": ["The learned potential PET-MAD, first guess at the structure, which DFT may not use (12 atoms): 15 s on 4 vCPUs (Intel Xeon).", "r²SCAN single point, 2 runs (12 atoms): 17 s (180 k-points) and 22 s (48 k-points, spin-polarised) on 4 vCPUs (AMD EPYC).", "r²SCAN relaxation (12 atoms, 48 k-points, 5 steps): 24 s on 4 vCPUs (AMD EPYC).", "r²SCAN single point with band energies, 2 runs (12 atoms, 48 k-points): 11 s (bands at 8 k-points) and 20 s (bands at 50 k-points) on 4 vCPUs (AMD EPYC).", "Together these used 7.3 vCPU-minutes."]}}